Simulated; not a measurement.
{"material": "amorphous SiO₂/largely crystalline HfO₂ with an oxide layer of Ho, at 10.9×10¹⁴ cations/cm²", "family": "thinner and thicker dipole layers between amorphous silica and largely crystalline hafnia", "design": {"dopant": "Ho", "codopant": null, "share": 50, "cations": 12}, "added_cations_1e14_per_cm2": {"Ho": 10.88}, "method": "Learned potentials made this structure. NEP89 quenched the two films, and PET-MAD relaxed them, and then, with every mass set to 25 u, melted the middle of the stack at 5000 K, held it at 3200 K for 4.5 ps, cooled it to 1400 K in 9 ps and then to 100 K, and relaxed it. r²SCAN in our DFT code at 500 eV (PAW, Γ point, dipole correction) then relaxed it for up to 12 steps, towards 0.12 eV/Å. Atoms tagged 0 stayed where the potentials put them, and those tagged 2 moved as one body. The undoped stacks' and crystalline oxides' values were calculated beforehand in our DFT code, with the same PAW files. A threshold shift is the vacuum step of a blank, which is the same stack with a layer of HfO₂, less this stack's. The learned potential is poor for open 4f shells, so it melted Y in place of Ho, and only the DFT relaxation tells the two apart. There Ho is trivalent, with its 4f electrons held in the core, so their levels are left out of the gap. The blank's layer has as many cations as this one. What HSE06 adds to the blank is taken from a blank with eight. No cell was tested for whether bonds still join the silica to the hafnia.", "check_against_measurements": "At this dose the method failed its check. With La, Al and Y, mean shifts from the blank were 0.37 V off, where predicting no shift gives 0.29, though the three came out in the measured order. From the stack with no layer, which wasn't the check's zero, they were 0.20 V off. The measured values were interpolated or scaled from other doses, and the other elements and quantities are unchecked at this one. No measured shift was compared for Ho.", "limits": "There is no silicon channel, gate metal or fixed charge, and the layer was put at the interface by hand. The potentials have no explicit long-range electrostatics. PET-MAD's energies favour large dipoles more than r²SCAN's do, so it probably exaggerates differences between layers. The slab's free faces can set its gap. The melt's height is fixed by an assumed volume for each oxide, which the added thickness mostly repeats.", "note": "This is one small glass. Its step scatters from glass to glass by 0.6 to 1.2 V, depending on the layer, so only the mean of many is a prediction. A state's shares are as our DFT code divides it among the atoms, and another division would give other shares.", "caution": "Some of these results are doubtful; see the notes after them.", "zero_of_the_shifts": "The blank only adds HfO₂ to HfO₂, which should shift nothing, yet its vacuum step lies 0.41 ± 0.05 V from that of the stack with no layer, for an unknown cause. So the zero of these shifts is unsure by about that much, and those from the blank were mostly more negative than the measured ones.", "threshold_shift_of_all_cells_V": {"mean": -0.715, "standard_error": 0.075, "cells": 128, "mean_from_the_stack_with_no_layer": -0.305}, "r2SCAN": {"vacuum_step_hafnia_less_silica_eV": -2.02, "slab_gap_eV": 3.56, "highest_filled_state_shares": {"Si": 0.01, "O": 0.95, "Hf": 0.0, "Ho": 0.04}, "lowest_empty_state_shares": {"Si": 0.0, "O": 0.39, "Hf": 0.61, "Ho": 0.0}, "threshold_shift_V": 0.407, "largest_force_left_eV_per_angstrom": 0.374, "dopants": {"Ho": {"effective_coordination_number": 4.86, "oxygen_bond_angstrom": 2.222, "share_of_its_oxygens_on_Si": 0.5, "share_of_its_oxygens_on_Hf": 0.32}}, "Si_O_Si_bridges": 41, "oxygens_on_one_Si": 14, "O_O_bonds": 0}, "structure_from_the_learned_potentials": {"cell_angstrom": [10.5, 10.5, 30.0], "elements": "Si O Si O O Si Si O Si O O O O Si O Si O O O O Si O Si O O Si Si Si O O O O Si O O Si O O O Si O O O Si O Si O O O O O O O Si Si O O O O O O O Si Si Si O Si O O Si O O Hf Hf Hf Hf Hf O O O Hf Hf O Hf Hf O O O O O O Hf O O O O O O Hf Hf O Hf O O O O O O Hf O O O Hf O Hf O Hf Hf O O O O O Hf O Hf O O O O O Hf Hf O Hf Hf O O O O O O O O Ho Ho Ho O O Ho O O Ho O O Ho O Ho Ho Ho O O Ho O O O O O O Ho Ho O O O", "tags": "111100101001000000000101111000010101001010100010101100110001111111110011222122222111221121121212111112121112121222121121221212121221122121112122111111111111111111111111111111", "positions_angstrom": [[7.156, 4.791, 8.892], [5.843, 2.961, 12.322], [3.056, 0.865, 10.644], [6.87, 0.713, 14.873], [0.617, 8.298, 5.548], [5.634, 7.336, 8.228], [5.606, 4.333, 11.48], [6.863, 6.361, 8.678], [8.177, 1.587, 14.394], [8.092, 10.269, 7.624], [0.619, 5.64, 5.683], [4.023, 4.676, 11.585], [3.835, 1.949, 5.057], [0.667, 4.243, 6.513], [4.625, 6.351, 7.402], [8.202, 0.136, 6.029], [4.425, 3.103, 7.299], [7.179, 9.641, 5.217], [0.771, 4.534, 8.112], [8.822, 2.155, 8.258], [4.677, 1.736, 8.137], [6.004, 4.205, 9.884], [8.435, 2.931, 6.891], [2.282, 8.55, 9.455], [6.316, 5.526, 12.399], [2.874, 5.786, 11.467], [4.312, 8.923, 15.062], [1.352, 7.004, 6.143], [7.817, 1.752, 5.906], [5.42, 7.312, 5.056], [9.778, 3.491, 6.191], [10.199, 9.096, 9.907], [3.579, 0.453, 5.7], [9.599, 4.726, 12.074], [2.006, 3.444, 6.081], [3.611, 8.436, 10.366], [9.753, 10.49, 5.549], [1.272, 7.04, 7.777], [3.436, 7.341, 11.561], [5.799, 8.831, 5.622], [4.937, 7.939, 9.551], [2.869, 7.014, 5.595], [3.043, 1.508, 12.099], [7.788, 0.97, 8.672], [6.238, 1.427, 8.461], [0.658, 9.84, 6.045], [8.505, 4.75, 9.741], [2.009, 0.063, 5.491], [0.017, 6.277, 9.977], [0.725, 9.852, 7.654], [8.116, 0.694, 10.204], [8.415, 1.471, 12.771], [3.978, 0.544, 7.278], [3.627, 3.347, 5.903], [9.739, 8.437, 11.317], [3.869, 9.933, 10.895], [5.976, 8.555, 7.215], [4.214, 4.76, 5.304], [7.401, 4.099, 7.414], [8.159, 3.172, 14.832], [8.648, 7.14, 11.251], [3.899, 1.76, 9.561], [9.29, 5.636, 10.833], [1.157, 5.886, 8.931], [7.851, 0.34, 11.743], [1.851, 5.557, 12.711], [1.074, 9.629, 9.222], [0.466, 8.202, 12.272], [4.566, 9.791, 5.139], [4.319, 6.324, 5.799], [1.612, 0.486, 9.944], [2.425, 5.636, 9.891], [6.985, 4.426, 23.412], [9.573, 2.673, 24.511], [4.322, 9.675, 24.504], [2.779, 4.593, 19.321], [9.575, 9.673, 24.508], [8.426, 0.926, 24.936], [5.576, 6.174, 22.928], [2.854, 6.175, 23.123], [1.739, 4.426, 23.415], [5.396, 6.216, 20.798], [4.306, 4.229, 20.593], [0.272, 2.602, 20.713], [9.572, 6.172, 24.51], [5.616, 4.429, 24.887], [6.517, 9.731, 19.172], [1.502, 4.406, 21.301], [0.366, 7.928, 24.877], [4.139, 7.973, 21.114], [3.352, 4.52, 17.414], [1.739, 7.926, 23.407], [9.093, 9.431, 19.727], [8.424, 4.426, 24.939], [3.911, 9.63, 19.177], [0.365, 4.421, 24.885], [8.198, 7.865, 17.32], [1.569, 0.89, 21.163], [2.686, 7.952, 19.58], [2.746, 0.883, 19.18], [4.265, 1.124, 20.731], [6.988, 7.921, 23.409], [4.051, 6.341, 19.26], [2.852, 2.678, 23.127], [6.153, 5.61, 15.796], [4.273, 1.61, 17.994], [6.709, 7.899, 21.163], [0.327, 2.668, 22.929], [5.578, 2.663, 20.841], [8.106, 6.172, 23.117], [1.163, 7.928, 21.225], [5.573, 2.684, 22.927], [6.989, 0.926, 23.409], [2.852, 9.676, 23.115], [0.211, 9.833, 20.84], [5.615, 0.927, 24.876], [8.134, 0.874, 19.526], [5.243, 9.736, 20.776], [8.426, 7.919, 24.936], [9.706, 2.145, 18.977], [8.101, 2.678, 23.122], [3.175, 7.93, 24.934], [6.766, 0.863, 21.249], [4.322, 2.677, 24.513], [1.394, 9.632, 19.194], [1.736, 0.926, 23.409], [0.994, 3.153, 15.553], [3.175, 0.924, 24.934], [9.526, 4.235, 20.707], [0.324, 9.677, 22.923], [5.616, 7.926, 24.88], [7.775, 7.976, 19.236], [8.021, 4.581, 19.381], [3.175, 4.429, 24.944], [4.324, 6.176, 24.513], [0.187, 5.985, 20.869], [5.575, 9.672, 22.92], [7.007, 2.727, 19.388], [9.515, 0.991, 21.138], [1.453, 6.132, 19.353], [0.331, 6.171, 22.93], [5.276, 8.572, 16.359], [0.366, 0.921, 24.883], [8.098, 9.673, 23.127], [4.843, 0.993, 13.264], [0.374, 4.133, 13.659], [1.845, 9.44, 16.652], [10.224, 5.78, 14.806], [6.744, 4.542, 21.275], [5.695, 0.203, 17.137], [2.995, 7.967, 15.049], [9.468, 0.976, 15.167], [8.33, 6.135, 15.945], [7.905, 7.844, 14.476], [4.579, 2.678, 14.827], [3.003, 2.578, 16.309], [0.157, 8.765, 15.599], [4.517, 6.473, 17.058], [8.621, 9.469, 15.784], [9.828, 2.514, 16.787], [6.37, 10.377, 12.047], [6.608, 6.132, 19.082], [6.783, 7.946, 12.719], [9.051, 6.551, 19.886], [2.735, 7.753, 17.618], [8.748, 4.482, 17.555], [7.932, 0.594, 17.501], [5.062, 8.956, 13.666], [8.67, 9.446, 12.051], [6.13, 4.048, 14.296], [1.046, 7.357, 14.086], [3.789, 10.454, 15.46], [1.858, 2.79, 19.339], [1.73, 1.003, 17.358]]}, "structure_after_r2SCAN": {"cell_angstrom": [10.5, 10.5, 30.0], "elements": "Si O Si O O Si Si O Si O O O O Si O Si O O O O Si O Si O O Si Si Si O O O O Si O O Si O O O Si O O O Si O Si O O O O O O O Si Si O O O O O O O Si Si Si O Si O O Si O O Hf Hf Hf Hf Hf O O O Hf Hf O Hf Hf O O O O O O Hf O O O O O O Hf Hf O Hf O O O O O O Hf O O O Hf O Hf O Hf Hf O O O O O Hf O Hf O O O O O Hf Hf O Hf Hf O O O O O O O O Ho Ho Ho O O Ho O O Ho O O Ho O Ho Ho Ho O O Ho O O O O O O Ho Ho O O O", "tags": "111100101001000000000101111000010101001010100010101100110001111111110011222122222111221121121212111112121112121222121121221212121221122121112122111111111111111111111111111111", "positions_angstrom": [[7.345, 4.836, 8.851], [5.784, 2.907, 12.175], [2.885, 1.003, 10.58], [7.793, 0.179, 14.933], [0.617, 8.298, 5.548], [5.634, 7.336, 8.228], [5.944, 4.261, 11.356], [6.863, 6.361, 8.678], [8.85, 1.221, 14.26], [8.092, 10.269, 7.624], [0.619, 5.64, 5.683], [4.621, 5.161, 11.343], [3.835, 1.949, 5.057], [0.667, 4.243, 6.513], [4.625, 6.351, 7.402], [8.202, 0.136, 6.029], [4.425, 3.103, 7.299], [7.179, 9.641, 5.217], [0.771, 4.534, 8.112], [8.822, 2.155, 8.258], [4.677, 1.736, 8.137], [6.347, 4.024, 9.812], [8.435, 2.931, 6.891], [2.401, 8.702, 9.342], [7.015, 5.082, 12.288], [3.206, 5.832, 11.189], [4.947, 8.556, 14.429], [1.352, 7.004, 6.143], [7.817, 1.752, 5.906], [5.42, 7.312, 5.056], [9.778, 3.491, 6.191], [10.288, 8.969, 9.932], [3.579, 0.453, 5.7], [9.993, 4.381, 11.936], [2.006, 3.444, 6.081], [3.659, 8.595, 10.349], [9.753, 10.49, 5.549], [1.272, 7.04, 7.777], [3.312, 7.451, 11.468], [5.799, 8.831, 5.622], [4.96, 8.041, 9.538], [2.869, 7.014, 5.595], [2.781, 1.812, 11.959], [7.788, 0.97, 8.672], [6.238, 1.427, 8.461], [0.658, 9.84, 6.045], [8.759, 4.88, 9.59], [2.009, 0.063, 5.491], [0.411, 6.152, 10.11], [0.725, 9.852, 7.654], [8.112, 0.556, 10.166], [8.692, 1.237, 12.645], [3.978, 0.544, 7.278], [3.627, 3.347, 5.903], [9.85, 8.366, 11.373], [3.742, 10.097, 11.009], [5.976, 8.555, 7.215], [4.214, 4.76, 5.304], [7.401, 4.099, 7.414], [8.737, 2.776, 14.801], [9.004, 6.901, 11.336], [3.846, 1.793, 9.531], [9.64, 5.44, 10.816], [1.355, 5.841, 8.876], [7.841, 0.184, 11.711], [2.276, 5.32, 12.403], [1.076, 9.632, 9.2], [0.555, 8.293, 12.386], [4.566, 9.791, 5.139], [4.319, 6.324, 5.799], [1.482, 0.55, 9.901], [2.769, 5.6, 9.63], [8.203, 4.194, 23.115], [10.79, 2.441, 24.214], [5.54, 9.443, 24.206], [3.978, 4.402, 19.027], [10.793, 9.441, 24.211], [9.644, 0.694, 24.639], [6.794, 5.942, 22.631], [4.072, 5.943, 22.826], [2.956, 4.194, 23.118], [6.572, 5.973, 20.455], [5.542, 4.034, 20.259], [1.51, 2.386, 20.373], [10.79, 5.94, 24.213], [6.834, 4.197, 24.59], [7.728, 9.499, 18.908], [2.746, 4.166, 20.984], [1.584, 7.696, 24.58], [5.354, 7.701, 20.8], [4.267, 4.369, 17.059], [2.957, 7.694, 23.11], [10.299, 9.198, 19.483], [9.642, 4.194, 24.642], [5.147, 9.357, 18.855], [1.583, 4.189, 24.588], [9.123, 7.648, 17.073], [2.788, 0.684, 20.874], [3.867, 7.718, 19.276], [3.937, 0.597, 18.828], [5.497, 0.895, 20.354], [8.206, 7.689, 23.112], [5.263, 6.138, 18.817], [4.069, 2.446, 22.83], [6.978, 5.507, 15.202], [5.343, 1.24, 17.509], [7.913, 7.686, 20.89], [1.545, 2.436, 22.632], [6.774, 2.425, 20.558], [9.324, 5.94, 22.82], [2.394, 7.693, 20.95], [6.791, 2.452, 22.63], [8.207, 0.694, 23.112], [4.069, 9.445, 22.818], [1.429, 9.608, 20.562], [6.833, 0.695, 24.579], [9.346, 0.656, 19.265], [6.451, 9.485, 20.485], [9.644, 7.687, 24.639], [10.844, 2.037, 18.684], [9.319, 2.446, 22.825], [4.393, 7.698, 24.637], [7.977, 0.631, 20.977], [5.54, 2.445, 24.216], [2.608, 9.406, 18.966], [2.954, 0.694, 23.112], [1.742, 2.884, 15.274], [4.393, 0.692, 24.637], [10.76, 4.015, 20.472], [1.542, 9.445, 22.626], [6.834, 7.694, 24.583], [8.985, 7.728, 19.017], [9.226, 4.322, 19.167], [4.393, 4.197, 24.647], [5.542, 5.944, 24.216], [1.4, 5.756, 20.589], [6.792, 9.44, 22.623], [8.17, 2.474, 19.109], [10.755, 0.789, 20.82], [2.661, 5.899, 19.086], [1.549, 5.939, 22.633], [5.868, 8.523, 15.833], [1.584, 0.689, 24.586], [9.316, 9.441, 22.83], [4.679, 1.108, 12.949], [1.042, 3.797, 13.332], [2.856, 9.187, 16.269], [10.968, 5.464, 14.533], [7.959, 4.28, 21.001], [6.803, -0.211, 16.931], [3.808, 7.383, 14.743], [10.315, 0.744, 14.749], [9.178, 5.864, 15.748], [8.93, 7.559, 14.4], [5.157, 2.412, 14.667], [3.701, 2.449, 16.186], [1.131, 8.467, 15.415], [5.17, 6.315, 16.423], [9.657, 9.21, 15.54], [10.547, 2.272, 16.469], [6.332, 10.666, 12.1], [7.865, 5.873, 18.892], [7.472, 7.148, 12.967], [10.31, 6.313, 19.561], [3.664, 7.558, 17.344], [9.71, 4.236, 17.265], [9.16, 0.378, 17.27], [5.725, 8.212, 13.103], [8.534, 9.195, 11.935], [6.815, 3.64, 14.06], [1.65, 7.126, 13.76], [4.114, 9.971, 14.474], [3.111, 2.557, 18.965], [2.79, 0.67, 17.1]]}, "notes_on_the_results": {"known_limit": "Where our DFT code holds a lanthanide's 4f shell in the core, it uses pslibrary's PAW files with an added f projector. That projector was set by agreement with VASP, so a repeat in VASP isn't wholly independent. "}, "run_times": ["melt and quench of 2 cells with the learned potential PET-MAD, 64 runs (174 atoms): 2,765 to 5,926 s each on 4 vCPUs (AMD EPYC, Intel Xeon).", "r²SCAN relaxation in our DFT code, 128 runs (174 atoms): 174 to 1,104 s each on 16 vCPUs (AMD EPYC, Intel Xeon).", "HSE06 single point in our DFT code, 4 runs (174 atoms): 585 to 1,023 s each on 16 vCPUs (AMD EPYC, Intel Xeon)."]}